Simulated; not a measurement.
{"material": "amorphous Si₆₁Ti₃₀Nb₉ oxide", "nominal_atomic_percent": {"Nb": 2.96, "O": 67.16, "Si": 20.03, "Ti": 9.85}, "how_its_cells_were_made": "The learned potential PET-MAD-S 1.6 cooled 6 melts of about 98 atoms (starting temperature 3800 to 4400 K) at 83 to 97 K/ps, with its pressure corrected to DFT's, to 45% of their starting temperature, and then to 300 K in a few ps. VASP, in r²SCAN+rVV10 without spin, then relaxed each glass's atoms and volume at 0 K. Springs kept the hot anions from pairing. So fast a quench leaves more disorder than a real glass has, and the composition may really crystallise or unmix.", "cell": "Number 4 of 6. One cell's values scatter about the glass's.", "atoms_in_the_cell": {"Nb": 4, "O": 66, "Si": 19, "Ti": 9}, "structure": {"method": "A learned potential's quench, last relaxed in r²SCAN+rVV10 by our DFT code.", "cubic_cell_side_angstrom": 11.318, "positions_angstrom": {"Nb": [[7.67, 10.74, 4.44], [7.8, 5.84, 10.28], [5.26, 1.04, 11.12], [3.31, 6.84, 1.93]], "O": [[1.71, 9.72, 4.73], [10.35, 3.15, 3.12], [4.93, 3.77, 4.22], [5.82, 10.79, 9.84], [3.51, 8.78, 2.19], [8.35, 7.29, 0.04], [2.72, 3.62, 11.13], [4.73, 11.15, 7.36], [11.27, 5.14, 4.59], [11.12, 8.69, 8.66], [1.15, 2.78, 6.57], [7.06, 6.61, 8.75], [2.6, 11.22, 2.86], [4.28, 5.1, 1.4], [3.5, 2.12, 5.62], [9.29, 7.8, 7.07], [8.17, 9.85, 10.68], [6.78, 8.79, 1.38], [1.28, 10.29, 7.2], [0.75, 11.0, 9.8], [3.14, 8.41, 6.51], [5.11, 2.6, 1.2], [2.08, 10.24, 0.57], [0.5, 7.95, 6.27], [10.98, 6.03, 7.91], [10.73, 0.88, 7.37], [6.42, 9.44, 4.08], [9.49, 1.02, 9.95], [0.43, 4.2, 1.12], [0.48, 2.18, 10.8], [8.74, 11.29, 3.0], [4.55, 11.1, 1.13], [10.45, 0.38, 0.95], [7.09, 1.07, 11.14], [10.51, 3.4, 8.17], [2.84, 7.08, 0.18], [6.6, 4.74, 10.98], [1.2, 1.09, 4.6], [9.08, 10.26, 8.25], [7.26, 0.93, 8.15], [1.99, 3.66, 4.19], [2.59, 6.55, 8.29], [3.82, 4.65, 6.54], [9.56, 2.82, 0.62], [4.98, 6.87, 2.99], [6.94, 8.89, 7.38], [3.44, 0.19, 9.95], [8.72, 4.77, 4.39], [9.39, 5.01, 9.79], [4.92, 2.52, 9.99], [4.38, 5.62, 9.96], [4.98, 8.22, 8.93], [2.83, 9.17, 9.58], [9.46, 9.27, 1.56], [8.72, 9.94, 5.71], [6.94, 4.54, 2.46], [11.27, 10.57, 3.11], [0.7, 4.69, 9.89], [6.74, 0.75, 5.24], [5.72, 2.87, 6.68], [10.04, 2.89, 5.68], [7.83, 6.95, 3.19], [2.33, 6.21, 5.19], [9.36, 5.2, 1.84], [1.87, 5.97, 2.77], [5.32, 6.84, 6.7]], "Si": [[2.18, 10.49, 10.31], [8.22, 8.83, 0.57], [10.02, 10.7, 2.12], [10.86, 7.59, 7.52], [10.12, 3.97, 4.51], [6.08, 7.59, 7.87], [10.93, 2.4, 6.97], [10.26, 3.85, 1.65], [1.53, 5.23, 4.22], [4.5, 3.43, 5.77], [8.21, 5.39, 2.99], [3.24, 10.32, 1.7], [8.52, 9.2, 7.19], [1.96, 2.38, 5.23], [10.33, 1.58, 11.21], [1.34, 10.99, 3.85], [10.76, 4.79, 8.9], [1.12, 3.66, 11.06], [1.71, 9.07, 6.21]], "Ti": [[4.48, 4.08, 10.92], [3.45, 6.49, 6.62], [4.45, 10.2, 8.86], [7.96, 0.08, 9.69], [3.44, 7.18, 9.67], [11.17, 10.59, 8.29], [6.37, 7.98, 2.93], [5.27, 3.93, 2.46], [6.0, 1.11, 6.95]]}}, "density": {"method": "The volume that VASP's r²SCAN+rVV10 gave after the learned potential's quench.", "known_error": "It was 4% from the measured density (root mean square) in 45 oxide glasses and dense films.", "g_per_cm3": 2.74}, "thermal_conductivity": {"method": "Calculated by the harmonic theory of Allen and Feldman, in r²SCAN+rVV10 without spin, by our plane-wave PAW DFT code. That relaxed the cell's atoms again at its volume, to 0.003 eV/Å, and found its force constants by perturbation theory, at 500 eV and Γ. They were interpolated to 4×4×4 wavevectors, with the long-ranged forces of the Born charges. A mode's diffusivity sums its couplings to the others by the heat flux, and we gave that sum's delta function a Gaussian's standard deviation of 1.4 meV, which is four spacings of the lower half of the modes. The modes have Bose–Einstein statistics, and the structure is frozen at every temperature. Anharmonicity, the long free paths of sound waves, any electrons' heat and a film's interfaces are left out.", "known_error": "It usually reads low, and it failed its check on films. For about 55 bulk oxide glasses at room temperature, it gave a median 0.8 of the measured value, and 0.65 to 1.1 for eight in ten. About a quarter of those were measured as diffusivities, which we multiplied by our own heat capacities. For 19 oxide and nitride films the median was 0.8 too, but that range was 0.5 to 1.6, and it predicted the changes between one laboratory's films no better than assuming none. In–Zn and In–Ga–Zn oxides read 0.45 to 0.75, and no oxide of Hf or Zr could be checked. Other temperatures are nearly unchecked, and the cold values can be much lower still, as Si₃N₄'s was at 100 K.", "at_300_k_w_per_m_k": 0.82, "along_x_y_and_z_at_300_k_w_per_m_k": [0.789, 0.848, 0.823], "by_temperature_w_per_m_k": {"100 K": 0.448, "150 K": 0.596, "200 K": 0.695, "250 K": 0.766, "300 K": 0.82, "400 K": 0.894, "500 K": 0.94, "600 K": 0.971}}, "dielectric_response": {"method": "Perturbation theory in r²SCAN+rVV10 by our DFT code, on a shifted 2×2×2 mesh, with the ions' part from the harmonic modes at Γ. One soft mode can dominate that part in a cell.", "known_error": "These weren't themselves checked against measurements. In 356 oxide cells both constants were a median 2% above those of a method in VASP, whose static constant erred by about 25% against measured oxides. That one was 1.6 to 1.8 times too high for five of nine films with much La or Zr, and only 0.4 to 0.6 of the four highest measured constants, those of Nb₂O₅, SrTa₂O₆, LaLuO₃ and a bismuth borate.", "electronic_dielectric_constant": 2.94, "static_dielectric_constant": 8.08, "mean_born_charges_e": {"Nb": 4.85, "O": -1.93, "Si": 3.61, "Ti": 4.4}}, "run_times": ["r²SCAN+rVV10 relaxation, perturbation theory with a field and Allen–Feldman sums in our DFT code (98 atoms): 532 s on 16 vCPUs (AMD EPYC)."]}